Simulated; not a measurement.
{"formula": "RuPd4Pt5", "space_group": "P4/mmm", "property": "Bader charges", "method": {"name": "r²SCAN, with Bader's analysis of the density", "program": "our DFT code", "known_error": "In our tests on over 100 crystals, our DFT code's and VASP's mean charges of an element differed by 0.01 e in the median, and by about 0.3 e at most, in perchlorates, where our DFT code's match a calculation with all the electrons."}, "notes": ["Sites are numbered by element in the order of the structure's list, and are given only where an element's atoms differ by 0.05 e or more.", "A Bader charge is not an oxidation state: in a salt it's usually smaller, and in an alloy it also counts how the atoms share the space.", "Our own script averages the atoms' charges, and gives any maximum of the density on a bond between two like atoms of a non-metal or metalloid to those atoms.", "Electrons between the atoms, as in an electride, count as an atom's unless the density has a maximum there.", "The values leave out spin–orbit coupling."], "caution": "The crystal's structure or ground state is in some doubt; see the notes after the results.", "values": {"mean_charges_e": {"Ru": 0.42, "Pd": 0.12, "Pt": -0.18}, "charges_of_unlike_sites_e": {"Pt1": -0.13, "Pt2": -0.24, "Pt3": -0.15}, "mean_basin_volumes_Å3": {"Ru": 12.9, "Pd": 14.0, "Pt": 16.1}}, "structure": {"cell": {"a": 2.754, "c": 19.682}, "sites": [["Ru", "1a", 0, 0, 0], ["Pd", "2g", 0, 0, 0.1972], ["Pd", "2g", 0, 0, 0.3996], ["Pt", "1d", 0.5, 0.5, 0.5], ["Pt", "2h", 0.5, 0.5, 0.0945], ["Pt", "2h", 0.5, 0.5, 0.299]], "relaxed_in": "r²SCAN", "starting_structure": "a calculated one from the Alexandria database"}, "ground_state": {"method": "r²SCAN", "program": "our DFT code", "energy_above_hull_meV_per_atom": 10, "magnetic_order": "antiferromagnetic", "kind_of_order_is_decided_in_this_method": false}, "notes_on_the_results": {"notes": ["The remaining notes are on the crystal's structure and ground state.", "The magnetic order is undecided, since the lowest states are too close to rank with confidence. DFT often gives a metal weak moments that the real one lacks, so this one's may not be real.", "The moments vanish in a run with spin–orbit coupling, so the magnetic order that is given may exist only without it."]}, "run_times": {"this_property": ["Our DFT code, r²SCAN single point with Bader charges (20 atoms, 338 k-points, spin-polarised): 79 s on 16 vCPUs (AMD EPYC)."]}}